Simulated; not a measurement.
{"formula": "RuC3O3Br2", "space_group": "C2/m", "property": "electric field gradients and quadrupole couplings", "method": {"name": "r²SCAN+rVV10", "program": "dft", "known_error": "In our tests on 74 crystals, 83 quadrupole couplings of various elements lay typically 10% from the measured ones, and within 25% four times in five, though small ones can be far off."}, "notes": ["The gradients are for atoms at rest. Vzz is the tensor's principal value of largest size. A coupling is the size of eQVzz/h, for the isotope's tabulated quadrupole moment Q (Stone, IAEA, INDC(NDS)-0833, 2021). A site's number counts its element's sites in the structure's order.", "The remaining notes are on the crystal's structure and ground state.", "In a crystal of molecules, the gap in r²SCAN+rVV10 was typically 35 to 45% narrower than by G₀W₀ in our tests."], "values": {"sites": {"Ru": {"Vzz_1e21_V_per_m2": -4.77, "asymmetry": 0.05, "isotope": "101Ru", "quadrupole_coupling_size_MHz": 53.0, "highest_NQR_line_MHz": 15.9}, "C1": {"Vzz_1e21_V_per_m2": -6.65, "asymmetry": 0.01}, "C2": {"Vzz_1e21_V_per_m2": -6.54, "asymmetry": 0.01}, "O1": {"Vzz_1e21_V_per_m2": -2.17, "asymmetry": 0.06, "isotope": "17O", "quadrupole_coupling_size_MHz": 1.34, "highest_NQR_line_MHz": 0.403}, "O2": {"Vzz_1e21_V_per_m2": -1.78, "asymmetry": 0.4, "isotope": "17O", "quadrupole_coupling_size_MHz": 1.1, "highest_NQR_line_MHz": 0.32}, "Br1": {"Vzz_1e21_V_per_m2": -38.5, "asymmetry": 0.36, "Vzz_axis": "at 87° to its shortest bond (to Ru)", "isotope": "79Br", "quadrupole_coupling_size_MHz": 287, "highest_NQR_line_MHz": 147}, "Br2": {"Vzz_1e21_V_per_m2": 41.9, "asymmetry": 0.05, "Vzz_axis": "along a (towards a neighbouring Ru)", "isotope": "79Br", "quadrupole_coupling_size_MHz": 313, "highest_NQR_line_MHz": 156}}}, "structure": {"cell": {"a": 10.514, "b": 7.354, "c": 9.212, "beta": 107.31}, "sites": [["Ru", "4i", 0.0645, 0, 0.2154], ["C", "4i", 0.2438, 0, 0.209], ["C", "8j", 0.0963, 0.1873, 0.3606], ["O", "4i", 0.353, 0, 0.2139], ["O", "8j", 0.112, 0.3045, 0.4445], ["Br", "4g", 0, 0.2401, 0], ["Br", "4i", 0.1758, 0, 0.7708]], "relaxed_in": "r²SCAN+rVV10", "starting_structure": "a calculated one from the Materials Project"}, "ground_state": {"method": "r²SCAN+rVV10", "program": "dft", "energy_above_hull_meV_per_atom": 48, "magnetic_order": "none"}, "notes_on_the_results": {"notes": ["By Löwdin's projections, Br1's p orbital along the axis of Vzz holds 1.97 electrons, and the two across it 1.67 each on average; Br2's p orbital along the axis of Vzz holds 1.59 electrons, and the two across it 1.96 each on average. These counts move charge from anions to cations, so they compare only between sites with like neighbours, and to about 0.03 electron. In our tests such counts followed large changes of a gradient, but not always those of about 10%."]}, "run_times": {"this_property": ["r²SCAN+rVV10 single point with electric field gradients (18 atoms, 128 k-points): 13 s on 16 vCPUs (AMD EPYC).", "r²SCAN+rVV10 single point (18 atoms, 128 k-points): 14 s on 16 vCPUs (AMD EPYC).", "Together these used 7.2 vCPU-minutes."]}}